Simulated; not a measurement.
{"material": "amorphous SiO₂/largely crystalline HfO₂ with an oxide layer of 75% Al and 25% V", "family": "dipole layers between amorphous silica and largely crystalline hafnia", "design": {"dopant": "V", "codopant": "Al", "share": 75}, "added_cations_1e14_per_cm2": {"Al": 5.44, "V": 1.81}, "method": "Learned potentials made this structure. NEP89 quenched the two films, and PET-MAD relaxed them, and then, with every mass set to 25 u, melted the middle of the stack at 5000 K, held it at 3200 K for 4.5 ps, cooled it to 1400 K in 9 ps and then to 100 K, and relaxed it. r²SCAN at 500 eV (PAW, Γ point, dipole correction) then relaxed it for up to 12 steps, towards 0.12 eV/Å. Atoms tagged 0 stayed where the potentials put them, and those tagged 2 moved as one body. The undoped stacks' and crystalline oxides' values were calculated beforehand in the DFT code, with the same PAW files. A threshold shift is the vacuum step of a blank, which is the same stack with a layer of HfO₂, less this stack's.", "check_against_measurements": "This method missed its check: for six elements, differences between mean shifts were 0.32 V off, where 0.25 was allowed and predicting no change gives 0.44. That supports a large change's direction, and not its size. The other quantities are unchecked. Measured with Al alone, in other stacks: +40 mV for each 10¹⁴/cm² (Suarez-Segovia et al., IEEE Electron Device Letters), and +0.12 V for 0.56 nm of its oxide (Zheng et al., IEEE Transactions on Electron Devices, 2022). No measured shift was compared for V.", "limits": "There is no silicon channel, gate metal or fixed charge, and the layer was put at the interface by hand. The potentials have no explicit long-range electrostatics. PET-MAD's energies favour large dipoles more than r²SCAN's do, so it probably exaggerates differences between layers. The slab's free faces can set its gap. The melt's height is fixed by an assumed volume for each oxide, which the added thickness mostly repeats.", "note": "This is one small glass. Its step scatters from glass to glass by 0.6 to 1.2 V, depending on the layer, so only the mean of many is a prediction. A state's shares are as the DFT code divides it among the atoms, and another division would give other shares.", "zero_of_the_shifts": "The blank only adds HfO₂ to HfO₂, which should shift nothing, yet its vacuum step lies 0.26 ± 0.05 V from that of the stack with no layer, for an unknown cause. So the zero of these shifts is unsure by about that much, and those from the blank were mostly more negative than the measured ones.", "threshold_shift_of_all_cells_V": {"mean": 0.284, "standard_error": 0.077, "cells": 127, "mean_from_the_stack_with_no_layer": 0.555}, "r2SCAN": {"vacuum_step_hafnia_less_silica_eV": -2.136, "slab_gap_eV": 2.606, "highest_filled_state_shares": {"Si": 0.0, "O": 0.94, "Hf": 0.02, "V": 0.01, "Al": 0.03}, "lowest_empty_state_shares": {"Si": 0.0, "O": 0.28, "Hf": 0.05, "V": 0.66, "Al": 0.0}, "threshold_shift_V": 0.592, "largest_force_left_eV_per_angstrom": 0.079, "dopants": {"Al": {"effective_coordination_number": 4.3, "oxygen_bond_angstrom": 1.802, "share_of_its_oxygens_on_Si": 0.08, "share_of_its_oxygens_on_Hf": 0.88}, "V": {"effective_coordination_number": 3.51, "oxygen_bond_angstrom": 1.704, "share_of_its_oxygens_on_Si": 0.0, "share_of_its_oxygens_on_Hf": 0.75}}, "Si_O_Si_bridges": 47, "oxygens_on_one_Si": 2, "O_O_bonds": 0}, "structure_from_the_learned_potentials": {"cell_angstrom": [10.5, 10.5, 29.0], "elements": "Si O Si Si Si O O O O Si O O Si O O O O O Si O O Si O O Si Si O Si O Si O O O O Si O O Si O Si O O O Si Si O Si Si Si O Si O O O Si O O O O O O O O Si O O O O O Si O O Hf O Hf O O O O O O Hf O O O Hf Hf O Hf O O Hf Hf Hf O O Hf O Hf O O Hf Hf Hf O Hf O O O Hf O O Hf Hf Hf O O O O O O Hf O O Hf O O O O O O O O O O Hf O O Hf Hf O O O O V O O O V Al O O O O O O O Al O Al O Al Al O Al O", "tags": "0000100111000100000111001101100111011011100001101100001110011011110010002212121222122121222221112111211221222211221221211221112222211111121111111111111111111111111111", "positions_angstrom": [[8.664, 9.329, 6.325], [10.185, 8.838, 6.264], [7.684, 6.596, 6.178], [7.259, 2.282, 8.604], [7.999, 9.071, 11.651], [2.057, 10.131, 6.246], [5.978, 1.662, 7.81], [2.784, 5.851, 11.812], [9.783, 7.048, 15.363], [2.782, 2.391, 9.175], [9.453, 3.037, 5.331], [3.985, 9.291, 7.721], [4.941, 5.082, 6.351], [10.318, 0.184, 9.451], [10.035, 4.465, 7.58], [1.264, 8.725, 8.31], [8.048, 9.364, 7.845], [1.68, 3.224, 8.377], [7.469, 8.053, 8.645], [3.811, 9.707, 12.651], [3.594, 7.332, 9.682], [2.219, 10.024, 12.394], [6.226, 5.941, 5.835], [8.746, 0.332, 5.715], [5.245, 4.334, 9.261], [4.041, 6.448, 11.003], [8.416, 2.32, 7.489], [9.298, 0.996, 10.446], [4.199, 3.119, 9.351], [5.539, 1.998, 6.264], [4.389, 0.881, 5.994], [0.275, 6.388, 12.493], [0.154, 8.218, 10.558], [7.88, 1.418, 9.792], [3.386, 0.126, 7.036], [2.099, 2.355, 10.653], [0.556, 4.593, 10.093], [2.026, 5.938, 6.199], [8.837, 10.46, 11.58], [5.032, 9.05, 11.819], [6.748, 3.717, 9.18], [6.88, 1.986, 5.342], [7.811, 8.13, 5.577], [4.512, 8.522, 9.022], [0.859, 4.606, 8.494], [10.014, 2.314, 11.065], [0.819, 3.277, 11.088], [1.22, 8.806, 6.688], [1.563, 5.483, 12.823], [5.048, 5.266, 10.554], [9.922, 4.499, 5.951], [8.8, 5.603, 5.556], [1.813, 5.718, 7.8], [5.887, 7.891, 8.504], [0.038, 7.938, 12.16], [1.108, 3.939, 12.54], [4.881, 7.438, 11.957], [4.932, 5.23, 7.955], [3.539, 5.602, 5.733], [1.988, 10.02, 10.748], [1.926, 0.838, 13.25], [0.9, 5.006, 5.435], [4.876, 9.518, 10.26], [0.841, 9.427, 9.728], [7.815, 8.299, 10.208], [5.927, 5.222, 20.048], [4.967, 3.49, 6.04], [1.839, 7.519, 5.946], [8.714, 5.142, 19.871], [8.409, 1.913, 5.918], [7.998, 6.759, 7.793], [3.024, 1.074, 8.279], [6.244, 5.206, 22.143], [7.355, 3.456, 21.852], [4.654, 10.334, 19.5], [10.076, 10.453, 21.655], [2.309, 5.256, 16.85], [7.686, 1.706, 23.666], [7.511, 5.687, 16.409], [4.877, 1.703, 23.618], [10.076, 3.448, 21.651], [3.579, 10.453, 23.242], [6.543, 9.38, 12.298], [2.107, 10.452, 21.85], [7.357, 10.458, 21.853], [9.728, 0.079, 19.56], [0.992, 1.703, 22.132], [5.906, 3.524, 18.077], [0.994, 8.703, 22.134], [2.435, 8.704, 23.664], [2.434, 1.706, 23.658], [8.831, 3.453, 23.24], [0.993, 5.202, 22.133], [9.855, 3.447, 19.58], [8.078, 1.648, 16.347], [5.553, 6.579, 17.842], [6.244, 8.707, 22.141], [6.035, 8.748, 19.777], [9.592, 2.962, 16.181], [0.493, 0.029, 18.009], [4.828, 10.456, 21.658], [9.771, 6.973, 19.57], [1.118, 6.854, 16.261], [8.831, 10.455, 23.241], [7.688, 5.204, 23.669], [1.77, 1.57, 17.639], [10.129, 1.704, 23.611], [4.878, 5.204, 23.617], [2.106, 6.953, 21.851], [6.241, 1.706, 22.142], [0.785, 8.678, 19.936], [0.205, 6.383, 17.92], [3.58, 6.952, 23.243], [3.577, 3.453, 23.242], [7.244, 5.234, 18.401], [10.074, 6.952, 21.651], [4.877, 8.703, 23.614], [8.049, 7.058, 18.5], [2.434, 5.203, 23.663], [3.471, 8.538, 19.362], [5.664, 1.698, 19.957], [8.833, 6.953, 23.242], [7.687, 8.709, 23.668], [0.615, 1.748, 20.007], [4.586, 3.592, 19.553], [3.397, 5.35, 19.412], [4.826, 6.953, 21.658], [10.129, 5.201, 23.608], [4.826, 3.453, 21.659], [2.106, 3.455, 21.846], [10.129, 8.698, 23.61], [8.468, 3.564, 17.887], [8.786, 8.813, 19.866], [6.108, 0.22, 15.178], [0.488, 3.352, 17.81], [7.127, 1.821, 18.236], [0.833, 4.967, 19.966], [7.356, 6.957, 21.858], [5.739, 7.163, 15.845], [4.596, 6.935, 19.522], [3.086, 0.836, 16.096], [0.739, 1.906, 15.74], [2.913, 3.053, 18.574], [8.044, 10.429, 18.146], [7.582, 10.285, 15.955], [7.093, 8.69, 16.742], [1.198, 8.824, 12.903], [8.668, 9.939, 14.874], [8.475, 6.002, 15.041], [1.92, 4.672, 18.509], [2.847, 0.295, 18.83], [1.926, 5.79, 14.387], [3.054, 3.221, 14.754], [7.245, 6.793, 14.23], [8.516, 1.811, 19.735], [4.509, 8.672, 15.903], [8.985, 8.165, 12.558], [1.892, 9.208, 18.622], [4.626, 5.717, 15.252], [3.177, 4.808, 15.314], [1.861, 8.395, 17.075], [7.475, 8.734, 18.558], [4.627, 10.392, 16.145], [5.424, 0.418, 17.738], [2.247, 1.721, 14.708], [9.199, 4.351, 14.839]]}, "structure_after_r2SCAN": {"cell_angstrom": [10.5, 10.5, 29.0], "elements": "Si O Si Si Si O O O O Si O O Si O O O O O Si O O Si O O Si Si O Si O Si O O O O Si O O Si O Si O O O Si Si O Si Si Si O Si O O O Si O O O O O O O O Si O O O O O Si O O Hf O Hf O O O O O O Hf O O O Hf Hf O Hf O O Hf Hf Hf O O Hf O Hf O O Hf Hf Hf O Hf O O O Hf O O Hf Hf Hf O O O O O O Hf O O Hf O O O O O O O O O O Hf O O Hf Hf O O O O V O O O V Al O O O O O O O Al O Al O Al Al O Al O", "tags": "0000100111000100000111001101100111011011100001101100001110011011110010002212121222122121222221112111211221222211221221211221112222211111121111111111111111111111111111", "positions_angstrom": [[8.664, 9.329, 6.325], [10.185, 8.838, 6.264], [7.684, 6.596, 6.178], [7.259, 2.282, 8.604], [7.986, 9.015, 11.661], [2.057, 10.131, 6.246], [5.978, 1.662, 7.81], [2.745, 5.79, 11.72], [9.743, 6.68, 15.227], [2.785, 2.386, 9.165], [9.453, 3.037, 5.331], [3.985, 9.291, 7.721], [4.941, 5.082, 6.351], [10.273, 0.108, 9.477], [10.035, 4.465, 7.58], [1.264, 8.725, 8.31], [8.048, 9.364, 7.845], [1.68, 3.224, 8.377], [7.469, 8.053, 8.645], [3.786, 9.664, 12.66], [3.592, 7.322, 9.661], [2.189, 9.89, 12.342], [6.226, 5.941, 5.835], [8.746, 0.332, 5.715], [5.25, 4.329, 9.255], [4.023, 6.422, 10.97], [8.416, 2.32, 7.489], [9.253, 0.936, 10.452], [4.193, 3.123, 9.364], [5.539, 1.998, 6.264], [4.389, 0.881, 5.994], [0.236, 6.266, 12.462], [0.124, 8.122, 10.524], [7.851, 1.379, 9.781], [3.386, 0.126, 7.036], [2.074, 2.285, 10.621], [0.53, 4.545, 10.087], [2.026, 5.938, 6.199], [8.795, 10.422, 11.611], [5.012, 9.009, 11.829], [6.755, 3.715, 9.179], [6.88, 1.986, 5.342], [7.811, 8.13, 5.577], [4.512, 8.522, 9.022], [0.859, 4.606, 8.494], [9.98, 2.255, 11.044], [0.791, 3.202, 11.045], [1.22, 8.806, 6.688], [1.55, 5.381, 12.737], [5.063, 5.265, 10.546], [9.922, 4.499, 5.951], [8.8, 5.603, 5.556], [1.813, 5.718, 7.8], [5.887, 7.891, 8.504], [0.012, 7.817, 12.118], [1.11, 3.839, 12.496], [4.82, 7.403, 11.967], [4.932, 5.23, 7.955], [3.539, 5.602, 5.733], [1.987, 9.904, 10.708], [1.798, 0.701, 13.14], [0.9, 5.006, 5.435], [4.864, 9.498, 10.278], [0.803, 9.358, 9.724], [7.81, 8.281, 10.205], [5.89, 4.844, 19.877], [4.967, 3.49, 6.04], [1.839, 7.519, 5.946], [8.67, 4.767, 19.708], [8.409, 1.913, 5.918], [7.998, 6.759, 7.793], [3.024, 1.074, 8.279], [6.204, 4.818, 21.971], [7.315, 3.068, 21.68], [4.623, 9.948, 19.324], [10.037, 10.066, 21.483], [2.296, 4.954, 16.727], [7.646, 1.319, 23.494], [7.49, 5.32, 16.233], [4.837, 1.316, 23.446], [10.036, 3.061, 21.478], [3.539, 10.066, 23.069], [6.527, 9.299, 12.31], [2.067, 10.065, 21.677], [7.317, 10.071, 21.681], [9.677, -0.301, 19.396], [0.952, 1.316, 21.96], [5.864, 3.152, 17.914], [0.954, 8.316, 21.962], [2.395, 8.317, 23.492], [2.394, 1.318, 23.486], [8.791, 3.066, 23.067], [0.954, 4.814, 21.961], [9.814, 3.084, 19.415], [8.024, 1.288, 16.199], [5.524, 6.208, 17.668], [6.204, 8.32, 21.969], [6.002, 8.362, 19.609], [9.541, 2.6, 16.027], [0.448, -0.35, 17.863], [4.788, 10.069, 21.486], [9.731, 6.599, 19.409], [1.094, 6.542, 16.131], [8.791, 10.068, 23.069], [7.648, 4.817, 23.496], [1.722, 1.208, 17.523], [10.089, 1.317, 23.439], [4.838, 4.817, 23.445], [2.066, 6.566, 21.678], [6.201, 1.319, 21.97], [0.757, 8.303, 19.781], [0.188, 6.03, 17.782], [3.54, 6.565, 23.07], [3.537, 3.066, 23.069], [7.207, 4.87, 18.222], [10.034, 6.565, 21.479], [4.838, 8.316, 23.442], [8.021, 6.682, 18.33], [2.394, 4.816, 23.491], [3.439, 8.154, 19.168], [5.638, 1.315, 19.789], [8.794, 6.566, 23.07], [7.648, 8.322, 23.496], [0.588, 1.376, 19.825], [4.551, 3.219, 19.383], [3.363, 4.976, 19.252], [4.786, 6.566, 21.486], [10.089, 4.814, 23.436], [4.786, 3.066, 21.487], [2.066, 3.068, 21.674], [10.09, 8.311, 23.438], [8.427, 3.193, 17.728], [8.746, 8.437, 19.705], [6.069, -0.152, 15.023], [0.453, 3.02, 17.655], [7.09, 1.463, 18.076], [0.8, 4.591, 19.809], [7.316, 6.57, 21.686], [5.727, 6.806, 15.66], [4.563, 6.554, 19.343], [3.048, 0.484, 15.967], [0.68, 1.536, 15.642], [2.868, 2.691, 18.434], [7.996, 10.054, 17.988], [7.533, 9.927, 15.828], [7.06, 8.315, 16.589], [1.209, 8.659, 12.848], [8.644, 9.598, 14.764], [8.456, 5.634, 14.863], [1.882, 4.312, 18.346], [2.809, -0.072, 18.702], [1.961, 5.606, 14.299], [2.968, 2.929, 14.728], [7.234, 6.421, 14.042], [8.484, 1.44, 19.569], [4.473, 8.295, 15.693], [8.973, 8.076, 12.53], [1.856, 8.849, 18.473], [4.646, 5.337, 15.105], [3.155, 4.524, 15.2], [1.834, 8.091, 16.902], [7.441, 8.353, 18.394], [4.576, 10.011, 15.969], [5.38, 0.033, 17.567], [2.195, 1.434, 14.638], [9.182, 3.981, 14.687]]}, "run_times": ["melt and quench of 2 cells with the learned potential PET-MAD, 64 runs (166 atoms): 2,394 to 5,449 s each on 4 vCPUs (AMD EPYC, Intel Xeon).", "r²SCAN relaxation, 128 runs (166 atoms): 111 to 646 s each on 16 vCPUs (AMD EPYC, Intel Xeon).", "HSE06 single point, 4 runs (166 atoms): 408 to 1,117 s each on 16 vCPUs (AMD EPYC, Intel Xeon)."]}